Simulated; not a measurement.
{"formula": "Bi8Te3", "space_group": "R-3m", "property": "surface energy and work function", "of": {"face": "(1 0 -1 1)", "termination": "Te, with Bi at 1.05 Å, Bi at 1.39 Å and Bi at 2.10 Å beneath it as cut"}, "method": {"name": "r²SCAN+rVV10 on a slab", "program": "dft", "known_error": "In our r²SCAN tests, work functions were 0.2 eV too low on average and up to 0.7 (37 faces of 16 crystals), and five elements' mean surface energies within 21% of measurement; compounds' are untested."}, "notes": ["The surface stress is rough: in our test on one face of a metal, it went from 0.8 to 1.9 N/m with the mesh and the thickness.", "Layers, chains or molecules can stay where the learned potential left them, with forces under the limit, so the outer atoms' moves are unsure.", "The cut isn't flat, but goes round some atoms.", "The cut breaks 4.0 Bi–Te (3.08 to 3.26 Å) and 3.0 Bi–Bi (3.06 Å) bonds per nm², besides 4.0 Bi–Bi (3.58 Å) and 4.0 Bi–Te (3.61 Å) contacts, for the two new faces together.", "The slab is bare and stoichiometric. A learned potential (PET-OMat) chose its cut and starting positions, from which r²SCAN+rVV10 relaxed it, with its middle held. A reconstruction may have been missed, and no other thickness was tried.", "The values leave out spin–orbit coupling."], "caution": "The crystal's structure or ground state is in some doubt; see the notes after the results.", "structure": {"cell": {"a": 4.474, "c": 66.72}, "sites": [["Bi", "6c", 0, 0, 0.0928], ["Bi", "6c", 0, 0, 0.1789], ["Bi", "6c", 0, 0, 0.363], ["Bi", "6c", 0, 0, 0.4506], ["Te", "3a", 0, 0, 0], ["Te", "6c", 0, 0, 0.2784]], "relaxed_in": "r²SCAN+rVV10", "starting_structure": "a calculated one, made by putting other elements into a structure from the Materials Project or the Crystallography Open Database and relaxing it with the learned potential PET-OMat", "slab": {"atoms": 33, "thickness_A": 11.6, "surface_cell": {"a": 4.47, "b": 22.39, "gamma": 95.7}}}, "values": {"surface_energy_J_per_m2": 0.56, "work_function_eV": 4.34, "tensile_surface_stress_averaged_over_directions_N_per_m": 1.0, "outer_atoms_move_out_from_slab_middle_A": {"Te": -0.2}}, "ground_state": {"method": "r²SCAN+rVV10", "program": "dft", "energy_above_hull_meV_per_atom": 6, "magnetic_order": "none"}, "notes_on_the_results": {"notes": ["Another cut of this face gives 0.62 J/m².", "The remaining notes are on the crystal's structure and ground state.", "The ground state's bands, in r²SCAN+rVV10, touch or overlap only slightly, and that functional can close a real gap."]}, "run_times": {"this_property": ["The learned potential PET-OMat, first guess at the structure, which DFT may not use (11 atoms): 15 s on 4 vCPUs (AMD EPYC).", "The learned potential PET-OMat, screening and relaxations of candidate slabs, 3 runs (at most 128 atoms): from 93 s (1 face) to 4.5 min (15 faces) on 16 vCPUs (AMD EPYC), summing to 8.8 min.", "r²SCAN+rVV10 relaxation in a fixed cell, 5 runs (cell with vacuum): from 17 s (11 atoms, 81 k-points, 5 steps) to 3.3 min (66 atoms, 10 k-points, 7 steps) on 16 vCPUs (AMD EPYC), summing to 8.7 min.", "r²SCAN+rVV10 single point, 8 runs: from 7 s (11 atoms, 169 k-points, cell with vacuum) to 2.5 min (66 atoms, 21 k-points, cell with vacuum) on 16 vCPUs (AMD EPYC), summing to 11 min.", "r²SCAN+rVV10 single point (11 atoms, 507 k-points): 41 s on 4 vCPUs (AMD EPYC 9R45).", "Together these used 7.6 vCPU-hours.", "These runs were for 5 cuts of its faces together."]}}